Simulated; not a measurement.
{"formula": "LiMnGaF6", "space_group": "P-31c", "property": "refractive index and optical absorption", "method": {"name": "r²SCAN+U by independent particles, moved to HSE06's gap, without excitons, local fields, phonons or spin–orbit coupling", "program": "dft", "known_error": "We have no test on magnets, and in our tests on 54 other crystals with direct gaps over 1.2 eV, it missed the refractive index measured below the gap by 3% on average."}, "notes": ["In a magnet one shift for all transitions is crude, and those within an ion's own shell, which colour many such crystals, are missing.", "The onsets share the error of HSE06's gap. We have no test on such salts of divalent manganese, and in our tests on ten ionic halides without moments, to which it gave 4 to 6 eV, HSE06 was 1.1 to 2.6 eV narrower than the measured band gap.", "The remaining notes are on the crystal's structure and ground state.", "In our tests on five chlorides and bromides, the gap in r²SCAN with a U was up to 1.5 eV too narrow. We have tested no fluoride, whose gap may be several eV too narrow.", "r²SCAN+U can choose the wrong magnetic order, or give one to a crystal that really has none."], "structure": {"cell": {"a": 5.002, "c": 9.203}, "sites": [["Li", "2c", "1/3", "2/3", 0.25], ["Mn", "2b", 0, 0, 0], ["Ga", "2d", "2/3", "1/3", 0.25], ["F", "12i", 0.0158, 0.3561, 0.6352]], "relaxed_in": "r²SCAN+U (U = 1.7 eV on Mn)", "starting_structure": "a calculated one from the Alexandria database"}, "values": {"refractive_index_at_long_wavelengths": 1.47, "electronic_permittivity": 2.16, "refractive_index_at_589_nm": 1.48, "refractive_index_at_589_nm_by_polarisation": {"across c": 1.48, "along c": 1.47}, "birefringence_at_long_wavelengths": 0.007, "birefringence_at_589_nm": 0.007, "abbe_number": 88, "onset_of_direct_absorption_at_1_per_μm_eV": 6.58, "onset_above_band_gap_eV": 0.97, "onset_of_direct_absorption_at_10_per_μm_eV": 8.66, "direct_absorption_at_589_nm_per_μm": 0, "efficiency_of_an_ideal_solar_cell_0.5_μm_thick_by_direct_absorption_percent": 0.0}, "ground_state": {"method": "r²SCAN+U", "program": "dft", "energy_above_hull_meV_per_atom": 0, "magnetic_order": "antiferromagnetic"}, "notes_on_the_results": {"notes": ["Every transition is moved up by 1.18 eV, which makes the least direct gap 5.61 eV, as in HSE06. That is also its band gap.", "The transition across r²SCAN+U's least direct gap, at Γ, is forbidden or nearly so: its Kane energy 2|p|²/m is under 0.01 eV. The first transition at that point whose mean Kane energy is 1 eV or more lies 2.62 eV higher.", "Direct absorption that is under 1 per μm, but can still matter in a thick piece, begins at the least direct gap of 5.61 eV.", "Some polarisation reaches 1 per μm at 6.49 eV, and at 6.60 eV all of them do, a spread of 0.11 eV. By axis, it is first reached at 6.60 eV across c and 6.49 eV along c.", "Up to 13 eV, the mean ε₂, smoothed by 0.1 eV, has peaks of 0.34 at 7.7 eV, 1.4 at 10.5 eV and 1.8 at 11.7 eV."]}, "run_times": {"this_property": ["HSE06 single point (18 atoms, 32 k-points, spin-polarised): 32 s on 16 vCPUs (Intel Xeon).", "r²SCAN+U single point with independent-particle optics (18 atoms, 256 k-points, 130 bands, k·p interpolation between the k-points, spin-polarised): 27 s on 16 vCPUs (AMD EPYC).", "r²SCAN+U single point with independent-particle optics (18 atoms, 256 k-points, 1 k-point for the optics, 39 empty bands, spin-polarised): 24 s on 16 vCPUs (Intel Xeon).", "Together these used 22 vCPU-minutes."]}}